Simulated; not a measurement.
{"formula": "C16H11ClN2O4", "space_group": "P-1", "property": "spin–orbit splittings at the band edges", "method": {"name": "r²SCAN with spin–orbit coupling", "program": "dft", "known_error": "In our tests on 11 semiconductors with no atom heavier than tellurium, r²SCAN's split-off energies were typically 5% under the measured ones (in Carrier and Wei, arXiv:cond-mat/0403409), while its gaps are usually too narrow, and its spin splittings have had only one test against measurement (Sakano et al., arXiv:1205.3005)."}, "notes": ["The bands, and so the gap, were made self-consistent with spin–orbit coupling, with no atom moved.", "The crystal has an inversion, which with time reversal keeps every level twofold, so no band's spins are split.", "Coordinates of k are in the reciprocal axes of the conventional cell.", "The remaining notes are on the crystal's structure and ground state.", "In a crystal of molecules, the gap in r²SCAN+rVV10 was typically 35 to 45% narrower than by G₀W₀ in our tests."], "structure": {"cell": {"a": 6.742, "b": 7.374, "c": 14.15, "alpha": 75.34, "beta": 88.69, "gamma": 80.3}, "sites": [["C", "2i", 0.0975, 0.0835, 0.2226], ["C", "2i", 0.0981, 0.0983, 0.3172], ["C", "2i", 0.1503, 0.9031, 0.2033], ["C", "2i", 0.1543, 0.8772, 0.1079], ["C", "2i", 0.1514, 0.9318, 0.3924], ["C", "2i", 0.2011, 0.7418, 0.2838], ["C", "2i", 0.204, 0.6985, 0.0925], ["C", "2i", 0.2526, 0.5393, 0.1728], ["C", "2i", 0.2525, 0.5595, 0.2668], ["C", "2i", 0.2669, 0.3462, 0.5616], ["C", "2i", 0.281, 0.345, 0.7369], ["C", "2i", 0.3033, 0.24, 0.6669], ["C", "2i", 0.3087, 0.2538, 0.8352], ["C", "2i", 0.3565, 0.0416, 0.6997], ["C", "2i", 0.361, 0.0575, 0.8676], ["C", "2i", 0.3845, 0.9522, 0.7991], ["H", "2i", 0.0556, 0.2075, 0.1621], ["H", "2i", 0.0592, 0.233, 0.3361], ["H", "2i", 0.1189, 1.0026, 0.0477], ["H", "2i", 0.1545, 0.9405, 0.4677], ["H", "2i", 0.2071, 0.6774, 0.0192], ["H", "2i", 0.2437, 0.4982, 0.7139], ["H", "2i", 0.2504, 0.6018, 0.475], ["H", "2i", 0.2911, 0.3998, 0.1591], ["H", "2i", 0.2907, 0.4387, 0.3293], ["H", "2i", 0.3843, -0.0113, 0.9445], ["H", "2i", 0.4234, 0.799, 0.8218], ["O", "2i", 0.2241, 0.2732, 0.4983], ["O", "2i", 0.2373, 0.5406, 0.8762], ["O", "2i", 0.2832, 0.5264, 0.5474], ["O", "2i", 0.3108, 0.2847, 0.9932], ["N", "2i", 0.2009, 0.7609, 0.3771], ["N", "2i", 0.2839, 0.3673, 0.9062], ["Cl", "2i", 0.4, 0.8957, 0.6217]], "relaxed_in": "r²SCAN+rVV10", "starting_structure": "a measured one from the Crystallography Open Database"}, "values": {"r²SCAN_gap_without_the_coupling_eV": 2.34, "r²SCAN_gap_with_the_coupling_eV": 2.34, "valence_top_at": "zone-boundary point k = (0.5, 0, 0)", "conduction_bottom_at": "near k = (0.04, 0.27, 0.06)", "valence_spin_splitting_meV": 0, "valence_spin_splitting_coefficient_α_eV_Å": 0, "conduction_spin_splitting_meV": 0, "conduction_spin_splitting_coefficient_α_eV_Å": 0}, "ground_state": {"method": "r²SCAN+rVV10", "program": "dft", "energy_above_hull_meV_per_atom": 347, "magnetic_order": "none"}, "notes_on_the_results": {"notes": ["Without the coupling, neither edge is a threefold level that lies clear of the other bands, so no split-off energy is given.", "The remaining notes are on the crystal's structure and ground state.", "Its volume ends 5% smaller than in the measured structure from which it began. The calculation leaves out thermal and zero-point expansion."]}, "run_times": {"this_property": ["r²SCAN single point, 2 runs (68 atoms): 7 s (18 k-points) and 19 s (72 k-points) on 16 vCPUs (AMD EPYC).", "r²SCAN single point with band energies, 3 runs (68 atoms, 18 k-points): from 8 s (bands at 15 k-points) to 40 s (bands at 83 k-points) on 16 vCPUs, summing to 67 s.", "r²SCAN+SOC single point with band energies (68 atoms, 18 k-points, with a search for the band edges over many further k-points): 25 s on 16 vCPUs (AMD EPYC).", "Together these used 31 vCPU-minutes."]}}